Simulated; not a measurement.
{"formula": "SrZnSi", "space_group": "P-6m2", "property": "band gap", "method": {"name": "HSE06, without phonons or spin–orbit coupling", "program": "dft", "known_error": "In our tests HSE06 closed several narrow gaps, of up to 0.3 eV, and an optical one of 0.75 eV. A zero can also be false where the real crystal has a lower symmetry."}, "caution": "The crystal's structure or ground state is in some doubt; see the notes after the results.", "structure": {"cell": {"a": 4.226, "c": 4.644}, "sites": [["Sr", "1a", 0, 0, 0], ["Zn", "1d", "1/3", "2/3", 0.5], ["Si", "1f", "2/3", "1/3", 0.5]], "relaxed_in": "r²SCAN", "starting_structure": "a calculated one from the Materials Project"}, "values": {"band_gap_eV": 0.0}, "ground_state": {"method": "r²SCAN", "program": "dft", "energy_above_hull_meV_per_atom": 24, "band_gap_eV": 0.0, "magnetic_order": "none"}, "notes_on_the_results": {"notes": ["The remaining notes are on the crystal's structure and ground state.", "The crystal lies 24 meV per atom above another structure of this formula, one from the Materials Project in space group P6_3/mmc."]}, "run_times": {"this_property": ["HSE06 single point with band energies (3 atoms, 294 k-points, bands at 4 k-points): 13 s on 16 vCPUs (AMD EPYC)."]}}